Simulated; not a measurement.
{"material": "amorphous Ti₀.₉Si₀.₁O₂ on 4H-SiC", "family": "amorphous insulators on GaN and silicon carbide", "design": {"channel": "4H-SiC", "host": "Ti", "guest": "Si", "share": 0.1, "nitrogen": 0}, "what": "one cell of amorphous Ti₀.₉Si₀.₁O₂", "formula": "Ti32O72Si4", "method": "Quenched from the melt with the learned potential PET-MAD, which also gave the vibrations, and relaxed with its cell in r²SCAN (our DFT code). The gap with vibrations is from one snapshot, so its difference from the gap at rest is noisy. A gap is at Γ. It passes over one filled level for every 20 anions, and up to as many empty ones that are spread over fewer than ten atoms. The number of empty levels that are passed over is 2 in r²SCAN, 0 in HSE06, and in dielectric-dependent PBE0 0 at rest and 1 in the snapshot. So those four gaps may not all end on the same level. With no empty level passed over in each, and the same filled ones, the gaps would be 3.51, 4.77, 5.68 and 5.33 eV. Our DFT code is version 0.2.0, and VASP is version 6.6.1, in our patched build r10. PET-MAD gives forces in two ways, as the gradient of its energy and by a quicker direct prediction, which needn't agree with it. This cell was quenched with the gradient, and the glasses in the method's own check against measurements with the direct forces. The optical permittivity is from r²SCAN in VASP.", "check_against_measurements": {"summary": "Barriers for holes were compared with 18 photoemission values from three groups, mostly of simple oxides on GaN. A change of insulator within one group's values was 0.63 eV off, against 1.03 eV for predicting no change, but among the metal oxides alone it was hardly better than predicting no change. Barriers for electrons failed the same check (1.6 eV off, no better than no change), and oxynitrides, the interface's own dipole and the other properties are unchecked.", "properties": {"barrier for holes": {"bar": "missed, with an error in a change of 0.63 eV, where 0.5 was allowed and predicting no change gives 1.03", "least_change_taken_as_resolved": "0.65 eV"}}, "failed": {"barrier for electrons": "an error in a change of 1.63 eV, against a bar of 0.50 and 1.60 for predicting no change"}}, "known_limit": "Against 12 measured cases on GaN and SiC, ten of this method's conduction edges were within about 0.8 eV, as often high as low. MgO's was about 3 eV too low, and that of an oxide of Al and Ti 1.5 eV too high. So a change in the barrier for electrons between insulators was no better than predicting none.", "caveats": ["By our own rule, a cell is partly crystallised if its cations' strongest Bragg peak is over half a perfect crystal's. Glassy ones have 0.15 to 0.4 of it, and some lie between.", "The hybrid's gaps of these glasses can miss those of real films by about 2 eV either way. Silica's is 9.9 eV against a measured 8.9 (Afanas'ev and Stesmans, 2000), and MgO's barriers on GaN are 2.3 eV for holes and 0.1 for electrons, against a measured 1.2 and 2.8 (Supardan and colleagues, 2019)."], "quench_ps": 14.4, "partly_crystallised": false, "density_g_cm3": 2.879, "optical_permittivity_zz": 3.779, "gap_ev": {"r2scan": 3.655, "hse06": 4.77, "dielectric_dependent_pbe0": 5.684, "dielectric_dependent_pbe0_with_vibrations": 5.425}, "cations": {"Si": {"anions_around": 4.0, "median_bond_angstrom": 1.627}, "Ti": {"anions_around": 4.75, "median_bond_angstrom": 1.862}}, "largest_force_left_ev_angstrom": 0.044, "structure_from_learned_potential": {"lattice_angstrom": [[11.74, 0.0, 0.0], [0.0, 11.74, 0.0], [0.0, 0.0, 11.74]], "sites_fractional": [["Ti", 0.7225, 0.8737, 0.3098], ["O", 0.8914, 0.6514, 0.5348], ["O", 0.9663, 0.7716, 0.1075], ["Ti", 0.3623, 0.9715, 0.4463], ["O", 0.8382, 0.9429, 0.234], ["O", 0.6298, 0.8583, 0.6531], ["O", 0.5336, 0.7419, 0.8069], ["Ti", 0.4158, 0.3121, 0.5138], ["O", 0.6271, 0.4117, 0.7379], ["O", 0.6056, 0.3857, 0.3103], ["O", 0.4264, 0.6205, 0.3054], ["O", 0.7865, 0.737, 0.3353], ["O", 0.2518, 0.2971, 0.8272], ["O", 0.4558, 0.9031, 0.5385], ["Ti", 0.0669, 0.6565, 0.0799], ["Si", 0.9404, 0.7636, 0.5937], ["Ti", 0.884, 0.349, 0.4721], ["O", 0.5881, 0.0074, 0.8724], ["Ti", 0.6887, 0.4888, 0.6153], ["Ti", 0.4718, 0.8345, 0.6823], ["O", 0.7073, 0.9481, 0.4448], ["Ti", 0.406, 0.2628, 0.8262], ["Ti", 0.6304, 0.3848, 0.9128], ["O", 0.1406, 0.9514, 0.7108], ["O", 0.1556, 0.1747, 0.3017], ["O", 0.3769, 0.824, 0.1741], ["O", 0.0293, 0.2952, 0.4781], ["Ti", 0.9791, 0.9041, 0.1861], ["O", 0.789, 0.4053, 0.898], ["O", 0.4821, 0.2098, 0.4234], ["O", 0.3195, 0.6775, 0.8902], ["O", 0.6763, 0.1694, 0.2555], ["Ti", 0.5665, 0.5281, 0.3535], ["Ti", 0.8766, 0.6209, 0.3829], ["O", 0.0435, 0.0347, 0.1291], ["Ti", 0.0447, 0.6019, 0.7827], ["O", 0.2323, 0.6305, 0.4089], ["O", 0.2058, 0.862, 0.9449], ["O", 0.0553, 0.8056, 0.5271], ["Ti", 0.1325, 0.7525, 0.3908], ["Si", 0.3137, 0.6366, 0.7546], ["O", 0.8257, 0.4077, 0.6106], ["Si", 0.4518, 0.9982, 0.8851], ["Ti", 0.6213, 0.254, 0.6722], ["Ti", 0.1595, 0.1309, 0.1526], ["Ti", 0.8751, 0.3517, 0.7865], ["O", 0.428, 0.0037, 0.3121], ["Ti", 0.145, 0.194, 0.4551], ["O", 0.2407, 0.8699, 0.4478], ["O", 0.6044, 0.344, 0.5401], ["Ti", 0.3199, 0.7801, 0.0233], ["Ti", 0.6569, 0.668, 0.8379], ["Ti", 0.134, 0.2498, 0.9115], ["O", 0.6327, 0.3175, 0.0527], ["Ti", 0.6341, 0.2528, 0.3794], ["O", 0.2667, 0.2878, 0.4996], ["O", 0.185, 0.6033, 0.7196], ["O", 0.4183, 0.9173, 0.9928], ["O", 0.8595, 0.8711, 0.619], ["O", 0.1438, 0.0997, 0.9259], ["O", 0.594, 0.5444, 0.9278], ["O", 0.3621, 0.7233, 0.6609], ["O", 0.0849, 0.8612, 0.2899], ["O", 0.7769, 0.23, 0.7452], ["O", 0.2886, 0.0571, 0.1367], ["O", 0.7713, 0.7706, 0.8769], ["O", 0.0508, 0.6257, 0.9311], ["O", 0.3917, 0.1232, 0.8899], ["O", 0.1617, 0.2806, 0.0737], ["O", 0.2073, 0.7054, 0.1071], ["Ti", 0.7145, 0.9657, 0.6005], ["O", 0.6461, 0.5638, 0.4794], ["O", 0.4023, 0.9387, 0.7699], ["O", 0.7821, 0.2433, 0.4403], ["O", 0.8636, 0.4659, 0.3727], ["O", 0.4459, 0.2635, 0.6702], ["O", 0.0518, 0.0673, 0.5069], ["O", 0.5278, 0.0838, 0.1006], ["O", 0.5932, 0.8432, 0.2218], ["O", 0.9739, 0.9139, 0.888], ["O", 0.754, 0.122, 0.9918], ["O", 0.3935, 0.5258, 0.7779], ["O", 0.27, 0.4528, 0.2701], ["O", 0.0169, 0.6565, 0.3376], ["O", 0.9959, 0.2772, 0.8532], ["O", 0.0735, 0.5081, 0.1339], ["Ti", 0.7061, 0.1052, 0.849], ["Ti", 0.4214, 0.5403, 0.9351], ["O", 0.4545, 0.6685, 0.0497], ["O", 0.2618, 0.0692, 0.5222], ["O", 0.6188, 0.6107, 0.2337], ["O", 0.9717, 0.4776, 0.7516], ["Ti", 0.4238, 0.9822, 0.1596], ["O", 0.6379, 0.1043, 0.6284], ["Ti", 0.1438, 0.9608, 0.5564], ["Ti", 0.6518, 0.1726, 0.1039], ["Ti", 0.2047, 0.4315, 0.131], ["Si", 0.3242, 0.5416, 0.3609], ["O", 0.4568, 0.379, 0.9216], ["O", 0.9683, 0.7347, 0.7277], ["O", 0.2995, 0.4863, 0.0282], ["O", 0.7116, 0.6126, 0.7063], ["Ti", 0.1213, 0.9565, 0.8654], ["O", 0.5873, 0.2295, 0.8381], ["O", 0.7895, 0.9974, 0.7654], ["Ti", 0.8635, 0.8619, 0.7975], ["Ti", 0.5051, 0.7127, 0.1916], ["O", 0.4119, 0.4668, 0.4436]]}, "structure_after_r2scan": {"lattice_angstrom": [[11.76, 0.031, -0.025], [0.031, 11.661, 0.092], [-0.025, 0.092, 11.76]], "sites_fractional": [["Ti", 0.7218, 0.8763, 0.3063], ["O", 0.8884, 0.6574, 0.536], ["O", 0.9691, 0.7743, 0.1079], ["Ti", 0.3635, 0.9747, 0.447], ["O", 0.84, 0.9454, 0.234], ["O", 0.6314, 0.8556, 0.6546], ["O", 0.5325, 0.7426, 0.8114], ["Ti", 0.4153, 0.3127, 0.5153], ["O", 0.6279, 0.41, 0.7376], ["O", 0.6052, 0.381, 0.3097], ["O", 0.4294, 0.6205, 0.3017], ["O", 0.7839, 0.7377, 0.3323], ["O", 0.2507, 0.3021, 0.8284], ["O", 0.458, 0.9073, 0.5399], ["Ti", 0.0681, 0.6574, 0.0789], ["Si", 0.9409, 0.769, 0.593], ["Ti", 0.8838, 0.3486, 0.4741], ["O", 0.5864, 0.0053, 0.8729], ["Ti", 0.6875, 0.4883, 0.6131], ["Ti", 0.4726, 0.8343, 0.684], ["O", 0.7045, 0.9454, 0.4428], ["Ti", 0.4044, 0.2646, 0.827], ["Ti", 0.6308, 0.3809, 0.9144], ["O", 0.1392, 0.9484, 0.711], ["O", 0.1581, 0.176, 0.3043], ["O", 0.3767, 0.8212, 0.173], ["O", 0.0291, 0.2961, 0.4808], ["Ti", 0.9805, 0.907, 0.185], ["O", 0.7888, 0.4025, 0.9004], ["O", 0.4801, 0.2081, 0.4273], ["O", 0.3189, 0.6781, 0.888], ["O", 0.6725, 0.1614, 0.2612], ["Ti", 0.5687, 0.5255, 0.35], ["Ti", 0.8761, 0.6233, 0.3856], ["O", 0.0431, 0.0394, 0.1258], ["Ti", 0.0448, 0.6034, 0.782], ["O", 0.235, 0.6318, 0.406], ["O", 0.204, 0.8617, 0.9463], ["O", 0.0559, 0.8086, 0.5262], ["Ti", 0.1341, 0.7558, 0.3906], ["Si", 0.3126, 0.6362, 0.7539], ["O", 0.8249, 0.4063, 0.6118], ["Si", 0.4505, 0.9972, 0.8843], ["Ti", 0.6205, 0.2529, 0.674], ["Ti", 0.1602, 0.1319, 0.1564], ["Ti", 0.8726, 0.3513, 0.7872], ["O", 0.4286, 0.0009, 0.3114], ["Ti", 0.1464, 0.1952, 0.4569], ["O", 0.2428, 0.8717, 0.45], ["O", 0.6029, 0.3441, 0.541], ["Ti", 0.319, 0.7784, 0.0221], ["Ti", 0.6569, 0.6664, 0.8364], ["Ti", 0.1339, 0.2509, 0.9114], ["O", 0.6344, 0.3142, 0.0561], ["Ti", 0.6329, 0.2478, 0.3829], ["O", 0.2661, 0.2907, 0.5018], ["O", 0.1845, 0.6025, 0.7175], ["O", 0.4174, 0.9161, 0.993], ["O", 0.8609, 0.8778, 0.6177], ["O", 0.1465, 0.1001, 0.9189], ["O", 0.594, 0.5418, 0.9265], ["O", 0.3633, 0.7236, 0.6603], ["O", 0.0886, 0.8661, 0.2887], ["O", 0.7755, 0.2273, 0.7493], ["O", 0.2884, 0.0569, 0.1369], ["O", 0.7724, 0.767, 0.8761], ["O", 0.0542, 0.629, 0.9295], ["O", 0.3906, 0.1232, 0.8891], ["O", 0.1609, 0.2792, 0.0733], ["O", 0.2088, 0.7017, 0.1079], ["Ti", 0.7124, 0.9651, 0.5981], ["O", 0.6499, 0.5626, 0.4739], ["O", 0.4012, 0.9383, 0.7696], ["O", 0.7823, 0.2428, 0.4415], ["O", 0.8643, 0.4675, 0.3751], ["O", 0.4454, 0.2646, 0.6719], ["O", 0.0525, 0.0672, 0.5051], ["O", 0.5269, 0.084, 0.0991], ["O", 0.5942, 0.8456, 0.2151], ["O", 0.9719, 0.916, 0.8888], ["O", 0.7537, 0.1147, 0.9974], ["O", 0.3925, 0.524, 0.7778], ["O", 0.2731, 0.4535, 0.2679], ["O", 0.016, 0.6616, 0.3426], ["O", 0.9949, 0.2768, 0.8532], ["O", 0.0736, 0.5076, 0.1344], ["Ti", 0.7057, 0.1029, 0.8542], ["Ti", 0.4215, 0.5396, 0.9348], ["O", 0.454, 0.6654, 0.0486], ["O", 0.2625, 0.0714, 0.5241], ["O", 0.621, 0.6087, 0.2303], ["O", 0.9672, 0.4812, 0.7547], ["Ti", 0.4244, 0.9798, 0.1593], ["O", 0.638, 0.1055, 0.6227], ["Ti", 0.146, 0.9615, 0.557], ["Ti", 0.6525, 0.1684, 0.1083], ["Ti", 0.205, 0.4308, 0.1303], ["Si", 0.3265, 0.5426, 0.358], ["O", 0.4581, 0.3773, 0.9237], ["O", 0.9689, 0.7382, 0.7269], ["O", 0.2964, 0.4849, 0.0244], ["O", 0.7061, 0.6134, 0.7026], ["Ti", 0.1193, 0.9562, 0.8641], ["O", 0.587, 0.2278, 0.8402], ["O", 0.7855, 0.9965, 0.7663], ["Ti", 0.8629, 0.8622, 0.7981], ["Ti", 0.5075, 0.713, 0.1878], ["O", 0.4138, 0.4669, 0.4417]]}, "run_times": ["r²SCAN and HSE06 on the channel's crystal in our DFT code (8 atoms): 8 s on 16 vCPUs (Intel Xeon).", "melt and quench of the insulator on the channel with PET-MAD, 10 runs (276 atoms): 779 to 1,885 s each on 16 vCPUs (AMD EPYC, Intel Xeon).", "r²SCAN relaxation of the stack in our DFT code, 10 runs (372 atoms): 188 to 739 s each on 16 vCPUs (AMD EPYC, Intel Xeon).", "melt, quench and vibrations of the glass with PET-MAD, on its energy's gradient, 6 runs (108 atoms): 4,303 to 5,772 s each on 4 vCPUs (AMD EPYC).", "r²SCAN relaxation of the glass in our DFT code, 6 runs (108 atoms): 199 to 371 s each on 16 vCPUs (AMD EPYC, Intel Xeon).", "levels of the glass in our DFT code, once with HSE06 and twice with dielectric-dependent PBE0, 6 runs (108 atoms): 349 to 1,099 s each on 16 vCPUs (AMD EPYC, Intel Xeon)."]}